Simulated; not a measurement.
{"formula": "TiFeRhAl", "space_group": "F-43m", "property": "point defect", "of": {"defect": "Ti vacancy"}, "method": {"name": "HSE06 supercell at one k-point, with the atoms held where r²SCAN left them after a search in PBEsol, and corrected for its size", "program": "VASP 6.6.1, with our DFT code for the band gap and the permittivities, and pydefect 0.10.1 for the correction"}, "notes": ["Each charge's spin was chosen at a k-point that splits degenerate levels, and in PBEsol unless another came close there, so a higher one may be the true one.", "HSE06 may make the gap of a non-magnetic compound of Fe far too wide, as it does pyrite's by over 1 eV, so levels may lie nearer one edge or both than is given.", "The remaining notes are on the crystal's structure and ground state.", "In an intermetallic compound, boride, carbide or silicide of a transition metal, the gap in r²SCAN can be too wide as well as too narrow."], "caution": "Some of these results are doubtful; see the notes after them.", "structure": {"cell": {"a": 5.924}, "sites": [["Ti", "4a", 0, 0, 0], ["Fe", "4c", 0.25, 0.25, 0.25], ["Rh", "4d", 0.75, 0.75, 0.75], ["Al", "4b", 0.5, 0.5, 0.5]], "relaxed_in": "r²SCAN", "starting_structure": "a calculated one from the Open Quantum Materials Database"}, "values": {"host_band_gap_eV": 1.29, "stable_charges": null, "transition_levels": [{"charges": "+1/0", "above_valence_band_eV": null, "below_conduction_band_eV": null}]}, "ground_state": {"method": "r²SCAN", "program": "our DFT code", "energy_above_hull_meV_per_atom": 0, "magnetic_order": "none"}, "notes_on_the_results": {"notes": ["Charges from +2 to −2 were calculated, in a supercell of 64 atoms whose images lie 10.3 Å apart. There, at one mean-value k-point, away from Γ, VASP relaxed 16 defect structures with PBEsol, and then, with r²SCAN, the best at each charge that the defect held. A relaxation stops, often at its first step in the second functional, once it is predicted to gain under 4 meV more in the first or 8 meV in the second, and that gain is counted. One that runs out of steps may have up to 50 meV left. The size correction (after Kumagai and Oba) uses a static permittivity of 54. Across a direct gap of only 0.40 eV that permittivity may be too large, and so the correction too small.", "VASP then ran HSE06 on three of the defect's structures and on the perfect cell, with the atoms held. Those are the states that were stable in r²SCAN or might become so, and the hybrid hasn't tested any other charge. The valence-band top is the perfect cell's highest level, moved by r²SCAN's step from its k-point to the true top, and the gap of 1.3 eV is HSE06's by our DFT code.", "The study in r²SCAN has these doubts. The charge 0 may be stable, since it gives way only to a state with a further hole in a wide orbital, which so small a cell favours. So its energy and levels aren't settled. That charge may be the lowest in mid-gap, so the energy there isn't settled. A charge of −1 may be stable too, since there is only a bound on its energy. The hybrid ran only on its structures, so a level beside a charge of 0 isn't settled here either.", "As the Fermi level rises through the gap, the defect's charge seems to go from +1 to 0. (+1/0) isn't settled: at a charge of 0, a further electron may well be held like the one before it, but this method can't show by how much. It isn't known whether the defect can turn negative.", "Counting from the valence-band top, the study from r²SCAN's energies, in the same gap, has (+1/−2) unsettled at 0.73 eV. Not all of that study's levels are settled.", "At a charge of +1, with three unpaired electrons, its 4 nearest Fe (at first 2.57 Å away) move about 0.15 Å inwards, its 4 nearest Rh (at first 2.57 Å away) move by under 0.05 Å on average, and its 6 nearest Al (at first 2.96 Å away) move by under 0.05 Å on average.", "At a charge of +1 a carrier has a wide orbital, which in so small a cell gains up to 0.16 eV too much by exchange with itself, so it may be bound that much less.", "At a charge of +1 the host's own atoms have taken moments in the hybrid, which the runs without spin lack. That can make it far too stable, so these levels and energies can't be trusted. This method has missed carriers that trap themselves on low-spin Co in its oxides, so it may miss one on Fe and Rh here, and a level near a band edge may in truth be deeper.", "These further numbers aren't settled. By HSE06's own states, at +1, 0 and −2, (+1/0) lies 3.59 eV inside the conduction band. A level so far inside a band says little of the defect, since one of its two states is then far from the lowest at its charge. The energy of so spread a hole depends on the cell. At its one k-point, the perfect crystal's highest filled level lies 0.29 eV below the valence-band top, and the hole gains up to 0.16 eV by exchange with itself."], "on_the_method": {"known_error": "This sort of defect wasn't checked systematically, but donors' levels deeper than 0.1 eV were 0.3 eV from measured ones on average, and anion vacancies' 0.5 eV."}}, "run_times": {"this_property": ["Our DFT code, r²SCAN single point (4 atoms, 6×6×6 k-mesh): 3 s on 4 vCPUs (AMD EPYC).", "Our DFT code, HSE06 single point with band energies (4 atoms, 7×7×7 k-mesh, bands at 3 k-points): 51 s on 16 vCPUs (Intel Xeon).", "Our DFT code, r²SCAN single point with band energies (4 atoms, 7×7×7 k-mesh, bands at 4 k-points): 7 s on 4 vCPUs (Intel Xeon).", "Our DFT code, r²SCAN DFPT Γ-point phonons, permittivity and Born charges with their ground state (4 atoms, 9×9×9 k-mesh, 14×14×14 k-mesh for the density and further k-points of its own for the field's response): 73 s on 4 vCPUs (AMD EPYC).", "pydefect, finite-size charge corrections, 19 runs: 2 to 3 s each on 4 vCPUs (AMD EPYC), summing to 44 s.", "Its runs, timed or not, include those on the perfect crystal, and the semilocal search for the defect's structures."]}}